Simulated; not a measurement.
{"formula": "Ag2CdSiS4", "space_group": "Pmn2_1", "property": "band gap", "method": {"name": "HSE06, without phonons or spin–orbit coupling, but for the values that name the coupling", "program": "dft", "known_error": "In our tests on 80 compounds of Cu or Ag, HSE06 missed the measured gap by 0.35 eV on average, and was usually too narrow."}, "values": {"band_gap_eV": 2.2, "gap_type": "direct", "valence_top_at": "Γ", "conduction_bottom_at": "Γ", "least_direct_gap_eV": 2.2, "band_gap_with_spin_orbit_eV": 2.19}, "measured": ["Measured: band gap 2.56 eV (powder, diffuse reflectance)."], "structure": {"cell": {"a": 7.648, "b": 7.045, "c": 6.606}, "sites": [["Ag", "4b", 0.2397, 0.173, 0], ["Cd", "2a", 0, 0.3633, 0.4814], ["Si", "2a", 0, 0.6766, 0.9834], ["S", "2a", 0, 0.3945, 0.8679], ["S", "2a", 0, 0.6815, 0.3057], ["S", "4b", 0.2263, 0.8279, 0.88]], "relaxed_in": "r²SCAN", "starting_structure": "a calculated one from the Materials Cloud three-dimensional crystals database, as copied in the data set Massive Atomic Diversity"}, "ground_state": {"method": "r²SCAN", "program": "dft", "energy_above_hull_meV_per_atom": 0, "band_gap_eV": 1.52, "magnetic_order": "none"}, "notes_on_the_results": {"notes": ["The gap with spin–orbit coupling is HSE06's, less the 0.01 eV that the coupling takes from the gap in r²SCAN on this structure."]}, "run_times": {"this_property": ["HSE06 single point (16 atoms, 36 k-points): 89 s on 16 vCPUs (AMD EPYC).", "r²SCAN+SOC single point with band energies (16 atoms, 36 k-points, with a search for the band edges): 7.9 min on 16 vCPUs (AMD EPYC).", "Together these used 2.5 vCPU-hours.", "Of these, the runs added for a study of the band edges with spin–orbit coupling used 2.1 vCPU-hours."]}}